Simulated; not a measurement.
{"formula": "AcOsH5", "space_group": "Cmcm", "property": "Mössbauer parameters", "of": {"nucleus": "189Os"}, "method": {"name": "r²SCAN", "program": "dft", "known_error": "These runs use's own PAW data, which differ from the ground state's."}, "notes": ["The parameters are for atoms at rest. Velocities are for the γ ray of 36.2 keV. The coupling is eQVzz, for the ground level's tabulated quadrupole moment Q of +860 mb (Stone, IAEA, INDC(NDS)-0833, 2021).", "The isomer shift is against a source of ¹⁸⁹Ir, from the density at the nucleus by a straight line that is fitted to the measured shifts of 5 sites. So few sites, none of them in an alloy, make the known error itself unsure, and three of them are complex ions, which we calculated in salts of our own choice. We haven't compared this nucleus's calculated couplings with measured ones.", "Spin–orbit coupling is left out, which can move the gradients at and beside Os. In our tests it moved some heavy elements' by next to nothing, and Bi's in Bi₂Se₃ by over half.", "The remaining notes are on the crystal's structure and ground state.", "The gap in r²SCAN is typically 20 to 30% too narrow, by our tests.", "With spin–orbit coupling a gap in r²SCAN is usually too narrow, so it needn't be nearer the real one than the gap without."], "values": {"sites": {"Os": {"isomer_shift_mm_per_s": 0.53, "quadrupole_coupling_mm_per_s": 33.73, "Vzz_1e21_V_per_m2": 47.4, "asymmetry": 0.06, "Vzz_axis": "at 82° to its shortest bond (to H)"}}}, "structure": {"cell": {"a": 5.207, "b": 8.818, "c": 6.591}, "sites": [["Ac", "4c", 0, 0.3393, 0.25], ["Os", "4a", 0, 0, 0], ["H", "4c", 0, 0.9126, 0.25], ["H", "16h", 0.2409, 0.12, 0.0668]], "relaxed_in": "r²SCAN", "starting_structure": "a guess, made by putting other elements into another crystal's structure, and relaxing or resizing it with learned potentials"}, "ground_state": {"method": "r²SCAN", "program": "dft", "energy_above_hull_meV_per_atom": 0, "magnetic_order": "none"}, "notes_on_the_results": {"notes": ["By Löwdin's projections in the DFT code, Os's d orbitals hold 7.13 electrons, and dxy + dx²−y² − (dxz + dyz)/2 − dz² is +0.13, with z along the axis of Vzz. These counts move charge from anions to cations, so they compare only between sites with like neighbours, and to about 0.03 electron. A positive imbalance makes Vzz more positive, but uneven p orbitals, which aren't counted, often outweigh it."]}, "run_times": {"this_property": ["r²SCAN single point with electric field gradients (14 atoms, 240 k-points): 17 s on 4 vCPUs (Intel Xeon).", "r²SCAN single point (14 atoms, 240 k-points): 14 s on 4 vCPUs (Intel Xeon).", "Together these used 2.1 vCPU-minutes."]}}